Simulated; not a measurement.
{"formula": "PaRuV2O8", "space_group": "Cmmm", "property": "refractive index and optical absorption", "method": {"name": "r²SCAN+U by independent particles, moved to HSE06's gap, without excitons, local fields, phonons or spin–orbit coupling", "program": "dft", "known_error": "We have no test on magnets, and in our tests on 54 other crystals with direct gaps over 1.2 eV, it missed the refractive index measured below the gap by 3% on average."}, "notes": ["Spin–orbit coupling, which is left out, may change the gap and this spectrum.", "The onsets share the error of HSE06's gap. In our tests on 44 magnetic insulators of 3d metals, HSE06 missed the measured gap, mostly an edge of absorption, by 0.7 eV on average, and was usually too wide.", "The remaining notes are on the crystal's structure and ground state.", "Few compounds of Pa have been made, so a missing competing phase is likelier than usual.", "The magnetic orders were compared without spin–orbit coupling, which is strong on Ru, and can change which is lowest.", "r²SCAN+U can choose the wrong magnetic order, or give one to a crystal that really has none."], "caution": "Some of these results are doubtful; see the notes after them.", "values": {"refractive_index_at_long_wavelengths": 2.86, "electronic_permittivity": 8.26, "refractive_index_at_589_nm": 3.99, "refractive_index_at_589_nm_by_polarisation": {"along a": 3.56, "along b": 5.32, "along c": 3.13}, "birefringence_at_long_wavelengths": 0.519, "birefringence_at_589_nm": 2.353, "abbe_number": null, "onset_of_direct_absorption_at_1_per_μm_eV": 1.61, "onset_above_band_gap_eV": 0.05, "onset_of_direct_absorption_at_10_per_μm_eV": 2.09, "direct_absorption_at_589_nm_per_μm": 13, "efficiency_of_an_ideal_solar_cell_0.5_μm_thick_by_direct_absorption_percent": 29.1}, "structure": {"cell": {"a": 6.647, "b": 6.67, "c": 6.134}, "sites": [["Pa", "2a", 0, 0, 0], ["Ru", "2d", 0, 0, 0.5], ["V", "4l", 0, 0.5, 0.2671], ["O", "4g", 0.3168, 0, 0], ["O", "4h", 0.3029, 0, 0.5], ["O", "8n", 0, 0.2188, 0.2707]], "relaxed_in": "r²SCAN+U (U = 1 eV on V)", "starting_structure": "a calculated one from the Alexandria database"}, "ground_state": {"method": "r²SCAN+U", "program": "dft", "energy_above_hull_meV_per_atom": 59, "magnetic_order": "antiferromagnetic"}, "notes_on_the_results": {"notes": ["Every transition is moved up by 1.19 eV, which makes the least direct gap 1.60 eV, as in HSE06. The band gap in HSE06 is 1.56 eV, and without phonons nothing is absorbed between the two.", "The transition across r²SCAN+U's least direct gap is weak: its Kane energy 2|p|²/m is 0.01 eV, as a mean over polarisations (0.00 along a, 0.03 along b and 0.00 along c). No transition at that point up to 3.0 eV higher has a mean Kane energy of 1 eV.", "Some polarisation reaches 1 per μm at 1.60 eV, and at 1.72 eV all of them do, a spread of 0.12 eV. By axis, it is first reached at 1.62 eV along a, 1.60 eV along b and 1.70 eV along c.", "Up to 9 eV, the mean ε₂, smoothed by 0.1 eV, has peaks of 8.9 at 2.2 eV, 3.6 at 3.3 eV, 7.5 at 4.7 eV and 6.5 at 8.2 eV.", "Light of 589 nm lies above the direct gap, so the index there is the real part of a complex one, which we haven't tested and which can change fast with the wavelength. The mean index doesn't rise from 656 nm to 486, where it is 3.23 and 2.61, so it has no Abbe number.", "The mean indices, the absorption, its onsets and the efficiency are from n and k averaged over the three principal polarisations, whose permittivities are the eigenvalues of the complex tensor. The electronic permittivity is the mean of those eigenvalues in the static limit, and so needn't be the mean index squared. At 589 nm the three polarisations have indices of 3.03, 3.56 and 5.38, and coefficients 4πk/λ of 3.9, 11 and 24 per μm. The calculated state has less symmetry than the space group, so the principal polarisations aren't those that the space group singles out, and this spectrum is that of one domain. The onsets that are given for single polarisations are for linear ones, which needn't be these. Where the polarisations differ much, a real film or powder can be far from their mean, depending on its grains' size and orientation.", "Sunlight (AM1.5G) offers 26.8 mA/cm² above the band gap of 1.56 eV, of which a film 500 nm thick on a mirror, with no reflection at its front, absorbs 25.0. With only the radiative loss of a perfect absorber with that gap, a film's efficiency would be 29.1%. That is as uncertain as the absorption near the edge.", "The shift exceeds the gap that it corrects, so the strength of the absorption near the edge is uncertain. Where that absorption is strong, the index is uncertain too, even at long wavelengths. In a magnet one shift for all transitions is crude, and those within an ion's own shell, which colour many such crystals, are missing. Its magnetic order, with its orbitals, has less symmetry than the given structure, and so adds to any difference between polarisations. Domains, or warmth, would average that part out. With Pa, spin–orbit coupling could lower the edge by anything from almost nothing to about 1.2 eV, and no value from this spectrum is corrected for that. If p, d or f levels of Pa form a band edge, spin–orbit coupling mixes them, which can brighten a weak or forbidden transition, though not one that parity forbids, and can shrink the spread between polarisations. r²SCAN+U misplaces the f levels of Pa, so the transitions from or to them are unreliable.", "The order of its spins splits polarisations that the given structure makes alike, so the spread of the onsets is unsure, and the birefringence may owe something to that order.", "HSE06 can hold up moments and open a false gap in a compound of a 4d or 5d metal that is really a metal, as many ruthenates and molybdates are.", "The remaining notes are on the crystal's structure and ground state.", "In its magnetic order, a distortion shifts atoms by up to 0.02 Å, which is averaged out in the structure that is given.", "The crystal has moments on Ru, which has no U, and in our tests on such compounds the gap in r²SCAN+U was typically a third of HSE06's."]}, "run_times": {"this_property": ["HSE06 single point with band energies, 2 runs (24 atoms, 30 k-points, bands at 9 k-points, spin-polarised): 13 to 14 min each on 16 vCPUs (Intel Xeon).", "PBEsol+U single point, 2 runs (24 atoms, 12 k-points, spin-polarised): 23 to 29 s each on 4 vCPUs (Intel Xeon).", "PBEsol+U search for the lowest filling of the orbitals (24 atoms, 12 k-points, spin-polarised, light settings): 3.2 min on 4 vCPUs (Intel Xeon).", "r²SCAN+U single point with independent-particle optics, 2 runs (24 atoms, 128 k-points, spin-polarised): 72 s (1 k-point for the optics, 82 empty bands) and 48 min (117 empty bands, k·p interpolation between the k-points) on 16 vCPUs (Intel Xeon).", "Together these used 20 vCPU-hours."]}}